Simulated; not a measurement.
{"formula": "HoFeO3", "space_group": "Pnma", "property": "the electronic and static permittivities, Born charges and optical vibrations at Γ", "method": {"name": "the dielectric response, starting from the crystal as relaxed in r²SCAN", "program": "our DFT code", "run_in": "r²SCAN, with HSE06's ε∞", "as_run": ["Our DFT code calculated the vibrations at Γ and the Born charges in r²SCAN, from the forces and the Berry phases with atoms moved, for the relaxed crystal, in its magnetic order. Perturbation theory here doesn't take that functional with spin, so the electronic permittivity is HSE06's, on the same structure. In our tests HSE06's electronic permittivity was 5% below the measured one in MnO, and 7 to 25% below PBEsol+U's in four oxides."], "by_quantity": ["birefringence: HSE06, on the structure from r²SCAN, of the electrons alone, at long wavelengths; in size", "electronic permittivity: HSE06, on the structure from r²SCAN", "refractive index: HSE06, on the structure from r²SCAN, of the electrons alone, at long wavelengths"], "in_general": "Perturbation theory gives the electronic permittivity and, except in most magnets, the Born charges. Where it can't take the ground state's functional, another stands in. Harmonic vibrations give the ions' part. Against measurements, r²SCAN's electronic permittivity was typically 5% off (HSE06's 2%), at worst 31% high or 66% low, and the top frequency 3%. Across 120 crystals, r²SCAN's static permittivity was typically 4% off below 20, and 21% above. Our DFT code gives the electrons' response and force constants. A repeat uses VASP. Our own scripts take slopes where runs give only forces or Berry phases, impose symmetry and sum rules, find the modes, and apply Gonze and Lee's formulas.", "caveats": ["Our PAW files hold the 4f electrons of Ho in the core, as those of a trivalent ion, so its 4f moments and levels are left out unless a method treats that shell by name."]}, "notes": ["Our DFT code calculated the vibrations at Γ and the Born charges in r²SCAN, from the forces and the Berry phases with atoms moved, for the relaxed crystal, in its magnetic order. Perturbation theory here doesn't take that functional with spin, so the electronic permittivity is HSE06's, on the same structure. In our tests HSE06's electronic permittivity was 5% below the measured one in MnO, and 7 to 25% below PBEsol+U's in four oxides."], "structure": {"cell": {"a": 5.587, "b": 7.571, "c": 5.232}, "sites": [["Ho", "4c", 0.0722, 0.25, 0.4794], ["Fe", "4a", 0, 0, 0], ["O", "4c", 0.4588, 0.25, 0.6154], ["O", "8d", 0.1942, 0.5589, 0.6913]], "relaxed_in": "r²SCAN", "starting_structure": "a measured one from the Crystallography Open Database"}, "values": {"electronic_permittivity": "4.97 (in HSE06, on the structure from r²SCAN)", "static_permittivity": 28.1, "refractive_index": "2.229 (in HSE06, on the structure from r²SCAN)", "birefringence": "0.055 (in HSE06, on the structure from r²SCAN)", "lowest_optical_vibration_at_Γ_in_cm⁻¹": "75 (in r²SCAN)", "highest_vibration_at_Γ_without_the_longitudinal_shift_in_cm⁻¹": "630 (in r²SCAN)", "highest_vibration_at_Γ_with_the_longitudinal_shift_in_cm⁻¹": 688}, "notes_on_the_results": {"notes": ["Electronic permittivity ε∞, with the ions held: 5.09 along a, 4.85 along b and 4.96 along c, with a mean of 4.97. Well below the gap and above the vibrations, the mean gives a refractive index of 2.229, and the birefringence is 0.055.", "Born charges in e, as means over directions: Ho +3.84, Fe +4.31, O1 −2.73 (principal values −3.39, −2.82 and −1.98), O2 −2.71 (principal values −3.55, −2.40 and −2.18).", "Static permittivity, with the ions free and the cell held: 26.9 along a, 29.3 along b and 28.1 along c, with a mean of 28.1. Of the 23.1 that the ions add to the mean, 3.73 comes from the vibration at 237 cm⁻¹ (kinetic energy 65% Fe and 32% O), 3.48 from that at 232 cm⁻¹ (59% O and 36% Fe) and 3.19 from that at 307 cm⁻¹ (52% Fe and 46% O). The lowest vibration that adds 0.1 or more is at 109 cm⁻¹ (78% Ho and 19% Fe), and adds 0.13. The polar vibrations' mean frequency, weighted by what each adds and taken over inverse squares, is 223 cm⁻¹.", "Optical vibrations at Γ, without the longitudinal shift, run from 75 to 630 cm⁻¹, and number 57. The lowest one's kinetic energy is 79% Ho and 12% O, and the highest one's 100% O. With the field that a long polar wave brings, the highest frequency in any direction is 688 cm⁻¹, and that vibration's kinetic energy is 81% O and 15% Fe.", "For comparison, the crystal was relaxed again and calculated wholly in PBEsol, with a U of 3.5 eV on Fe. Its volume there is 0.3% smaller. That gives a mean electronic permittivity of 6.40 and a static one of 26.7, with the lowest vibration at 73 cm⁻¹."]}, "run_times": {"this_calculation": ["Our DFT code, r²SCAN finite-difference Γ-point phonons with their ground state (20 atoms, 72 k-points, spin-polarised): 7.1 min on 16 vCPUs (AMD EPYC).", "Our DFT code, r²SCAN single point with Berry-phase polarisation, 18 runs (20 atoms, 144 k-points, spin-polarised): 74 s to 3.5 min each on 16 vCPUs, summing to 35 min.", "Our DFT code, HSE06 single point (20 atoms, 24 k-points, spin-polarised): 3.6 min on 16 vCPUs (Intel Xeon).", "Our DFT code, HSE06 DFPT permittivity and Born charges with their ground state (20 atoms, 24 k-points, spin-polarised): 8.7 min on 32 vCPUs (Intel Xeon).", "Our DFT code, PBEsol+U single point (20 atoms, 54 k-points, spin-polarised): 41 s on 4 vCPUs (Intel Xeon).", "Our DFT code, PBEsol+U single point (20 atoms, 200 k-points, spin-polarised): 12 s on 16 vCPUs (AMD EPYC).", "Our DFT code, PBEsol+U relaxation (20 atoms, 54 k-points, spin-polarised, 7 steps): 36 s on 16 vCPUs (AMD EPYC).", "Our DFT code, PBEsol+U single point with band energies, 2 runs (20 atoms, 200 k-points, spin-polarised): 17 s (bands at 5 k-points) and 30 s (bands at 101 k-points) on 16 vCPUs (AMD EPYC).", "Our DFT code, PBEsol+U DFPT Γ-point phonons, permittivity and Born charges with their ground state (20 atoms, 72 k-points, 288-point k-mesh for the field's response in a reduced basis, spin-polarised): 13 min on 16 vCPUs (AMD EPYC).", "Together these used 21 vCPU-hours."]}}